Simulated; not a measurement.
{"what": "the Si 2p XPS line at a defect", "defect": "a vacancy of Si", "place": "7.7 Å into the Si from interface 1, squeezed Si(001) under SiO₂", "stack": "SiO₂ on squeezed Si(001)", "series": ["XPS lines: the vacancy at site 64 in a stack of SiO₂ on Si(001) (model 3), and in stacks of the same bonding, by the stack's biaxial strain"], "model": "The clean cell has 208 atoms and is 10.7 × 10.7 Å in the plane. It repeats 18 Å of Si and 12 Å of amorphous SiO₂, with no vacuum. In the plane the Si is squeezed by 1.5% from r²SCAN's lattice constant (a = 5.444 Å), and the oxide with it. The film is one small, fully bonded network of about 2.2 g/cm³, which stands in for the glass. The channel's atoms with one, two and three bonds to O number 2, 5 and 2 at interface 1, and 2, 5 and 0 at interface 2. The cell has the bonds of a model of SiO₂ on Si(001). That is one of 48 networks that were annealed by switching bonds under a model of springs, with six H atoms on chosen sorts of site. The learned potential PET-MAD relaxed the lowest, and r²SCAN chose among eight for a low energy, a clean gap, a small field in the channel and a usual density. The cell was aged until 47 anneals and pushes with PET-MAD proposed nothing that r²SCAN put 0.01 eV lower. r²SCAN then relaxed its atoms and its period. A real interface has many local structures, and this is only one. The disorder of so small a cell leaves a built-in field of about 0.5 V/nm in the film, in HSE06, which shifts its levels with depth.", "method": "XPS binding energies by ΔSCF in VASP 6.6.1, with plane waves to 420 eV and PAW potentials, in the screened hybrid HSE06, the meta-GGA r²SCAN and the GGA PBEsol, each self-consistent. A binding energy is the total energy with one core electron taken from one atom, less the ground state's, with the atoms held. The valence electrons relax about the hole. The hole is spherical and has no spin, and the other core electrons are frozen, so there are no multiplets, spin–orbit splittings, satellites or widths. The structures were relaxed beforehand in our DFT code's HSE06. The runs have the one k-point (¼, ¼, ¼). The electron leaves the cell, and the hole's periodic images are removed by this study's own solution of Komsa and Pasquarello's model, with the layers' calculated optical permittivities. That leaves a lone hole at its nearest interface, with the thick layer on each side going on for ever, and with any layer of under 8.5 Å between them as it is. No layer has free carriers. The defect has the lowest form that a search found near its site, from starts that were built by rule or proposed by learned potentials. It's named as it was built, and its bonds show what it became. Only a few of the added and near atoms have a hole. Most near ones were picked for a bond to an added atom or for the largest change of their potential in our DFT code, so they aren't typical. Each charge has the spin that a search for lower electronic states found in our DFT code, and keeps it with the hole. Of the charges that stayed at the defect, those given are up to three that HSE06 has lowest as the Fermi level crosses the gap of Si, with the one at its top, and the neutral one of a bare O vacancy. None under −4 was tried, and those over +4 only for some impurities and added protons. The defect's own images are removed by that model too, with static permittivities, and its cell is lined up with the clean stack at the far atoms. The PAW files are H, O and Si_GW. VASP's warning from BRMIX comes once, as a charged cell's run starts from neutral atoms' densities, and is harmless there. Where mixing didn't settle, a run went on by direct minimisation, and any error from FEXCP is that first try's.", "known_errors": "Against measurements, this study's HSE06 values (r²SCAN's at metals) were off on average by 0.32 eV (28.4%) in 55 shifts of atoms at interfaces or defects (with the right sign in 50 of the 51 of 0.3 eV or more), 0.33 eV (12.1%) in 16 shifts between layers (with the right sign in 16 of the 16 of 0.3 eV or more) and 0.42 eV (42% of a typical shift of 1 eV) in 38 lines counted from another element's or from a metal's Fermi level. Our marks are 25% with nine right signs in ten for each of the first two groups, and 0.5 eV for the third. By those, the first misses. Without GeO₂'s values, whose miss led us to change Ge's PAW file, the first group was 0.29 eV (26.6%) off, and the first misses. 49 more measured values have no calculated one. A measured peak's assignment to a bonding is itself often inferred, and some were measured on another shell, as Ga's and Ge's 3d. Of the shifts in the first two groups, Si's 36 were 0.20 eV (10.8%) off. As a test of the frozen core, HSE06's shifts between gas molecules were set against all-electron ΔSCF in PySCF: Si 2p was, on average over 5 shifts, 0.26 eV (12%) too large. In r²SCAN, a cell of twice the area moved six shifts in three clean stacks by up to 0.04 eV (4% of a shift of 1 eV), and a 4 × 4 mesh of k-points by up to 0.01. A shift between two layers includes this model's interface dipole. Its error can only be judged from the band offsets, which have the functional's own error too. Over this study's defects the size checks average 0.02, 0.03 and 0.07 eV at charges 0, ±1 and ±2 (about 9, 3 and 6% of the initial-state changes), though far-reaching forms have none. At ±3 and ±4, where few have one, the correction for the defect's images averages 0.4 eV (25%). No higher charge has one, so those are the least sure. ", "notes": ["The Fermi levels given are this cell's. With the changes of HSE06's energies in a cell of twice the area, another charge is the lowest over 14% of the gap.", "An unpaired electron splits the lines of the atoms that it lies on, and the values are of the mean."], "conventions": "A shift is positive where the binding energy is higher, and counts from a layer's mean line in the clean stack: Si 2p from that of the Si. A mean line is that of the layer's regular inner atoms, with their mean initial state and the mean screening of up to three of them. A shift's initial-state part is that of the core's Kohn–Sham level in the ground state, and its final-state part is the rest, which comes from how the hole is screened. Each binding energy is calculated as a difference from the same line in a gas, and put on an absolute scale by the measured Si 2p at 107.3 eV in SiH₄ (as given in Ozaki, arXiv:1607.05544, 2016). A shift uses no measured value. The valence edge of Si is its bulk's, at the layer's middle in the clean stack, in each functional's own bands, and a crystal's includes spin–orbit coupling. Its distance from this cell's last filled level is our DFT code's, with r²SCAN's for PBEsol. A measurement from the Fermi level is higher by that level's height over the edge. An IAO charge is an atom's charge in our DFT code's intrinsic atomic orbitals, in HSE06, without the hole. Atoms keep their numbers in the clean stack. A depth counts from the plane that divides two layers, which an interface's own atoms can lie on either side of. Both interfaces are squeezed Si(001) under SiO₂. Added atoms follow the last. A change is an atom's binding energy with the defect, less its own in the clean stack. Places in Å count from the defect's centre, with z across the layers. A size check is what a cell of twice the area, relaxed again, would add to a line's initial-state part, going by the potential at that atom in our DFT code's HSE06. The values don't include it.", "mean_lines_of_the_clean_stack": [{"line": "Si 2p", "layer": "Si", "inner_atoms": 72, "of_which_a_hole_counts_in_the_mean": 1, "shift_eV": "the zero", "Si 2p binding energy from the valence edge of Si, eV": {"HSE06": 99.18, "r²SCAN": 99.31, "PBEsol": 99.63}, "standard_deviation_of_their_initial_state_shifts_in_PBEsol_eV": 0.08, "slope_of_the_layer's_initial_state_shifts_along_z_in_PBEsol_eV_per_nm": -0.03, "part of the line that is screening by the other layers, in the continuum model, eV": 0.02}, {"line": "Si 2p", "layer": "amorphous SiO₂", "inner_atoms": 17, "of_which_a_hole_counts_in_the_mean": 3, "shift_eV": {"HSE06": 4.2, "r²SCAN": 4.31, "PBEsol": 3.92}, "Si 2p binding energy from the valence edge of Si, eV": {"HSE06": 103.37, "r²SCAN": 103.62, "PBEsol": 103.55}, "standard_deviation_of_their_initial_state_shifts_in_PBEsol_eV": 0.21, "slope_of_the_layer's_initial_state_shifts_along_z_in_PBEsol_eV_per_nm": 0.63, "part of the line that is screening by the other layers, in the continuum model, eV": -0.21}], "the_same_atoms_in_the_clean_stack": [{"atom": "Si71", "place": "6.3 Å into the Si from interface 1", "bonds_angstrom": {"Si79": 2.335, "Si64": 2.338, "Si63": 2.34, "Si80": 2.351}, "iao_charge": 0.0, "Si 2p shift, eV": {"HSE06": 0.02, "r²SCAN": 0.02, "PBEsol": 0.02}, "parts_of_PBEsol's_shift_eV": {"initial_state": 0.01, "final_state": 0.01}}, {"atom": "Si57", "place": "7.7 Å into the Si from interface 1", "bonds_angstrom": {"Si51": 2.336, "Si54": 2.34, "Si72": 2.345, "Si65": 2.346}, "iao_charge": 0.0, "Si 2p shift, eV": {"HSE06": 0.01, "r²SCAN": 0.01, "PBEsol": 0.01}, "parts_of_PBEsol's_shift_eV": {"initial_state": 0.0, "final_state": 0.01}}], "with_the_defect": [{"charge": "0", "net_spin_moment_mu_B": 0, "Fermi levels at which our DFT code's HSE06 has it lowest of the charges that stayed at the defect, in eV over the valence edge of Si where that layer comes nearest, in a gap of 0.95 eV": [0.0, 0.58], "place": "7.7 Å into the Si from interface 1", "atoms_with_a_hole": [{"atom": "Si71", "which": "2.0 Å from the defect's centre", "place": "6.2 Å into the Si from interface 1", "bonds_angstrom": {"Si79": 2.349, "Si80": 2.365, "Si63": 2.51}, "bond_angles_degrees": [98, 99, 108], "iao_charge": 0.0, "Si 2p shift, eV": {"HSE06": 0.2, "r²SCAN": 0.12, "PBEsol": 0.1}, "parts_of_PBEsol's_shift_eV": {"initial_state": 0.49, "final_state": -0.39}, "change_eV": {"HSE06": 0.18, "r²SCAN": 0.09, "PBEsol": 0.08}, "parts_of_PBEsol's_change_eV": {"initial_state": 0.48, "final_state": -0.4}, "size_check_eV": 0.03}, {"atom": "Si57", "which": "3.5 Å from the defect's centre", "place": "7.6 Å into the Si from interface 1", "bonds_angstrom": {"Si51": 2.346, "Si54": 2.351, "Si65": 2.442, "Si72": 2.557}, "iao_charge": 0.0, "Si 2p shift, eV": {"HSE06": 0.21, "r²SCAN": 0.16, "PBEsol": 0.14}, "parts_of_PBEsol's_shift_eV": {"initial_state": 0.32, "final_state": -0.18}, "change_eV": {"HSE06": 0.2, "r²SCAN": 0.15, "PBEsol": 0.13}, "parts_of_PBEsol's_change_eV": {"initial_state": 0.31, "final_state": -0.18}, "size_check_eV": 0.04}], "near_atoms_angstrom": {"Si72": [0.92, 0.93, 1.42], "Si71": [-0.96, -0.97, 1.48], "Si56": [1.16, -1.11, -1.35], "Si55": [-1.13, 1.19, -1.35], "Si63": [-2.45, -2.46, 0.11], "Si57": [2.48, 2.48, 0.11], "Si59": [2.58, -2.56, 0.02], "Si61": [-2.58, 2.62, 0.02], "Si75": [2.56, -0.11, 2.75], "Si78": [-0.13, 2.58, 2.74], "Si48": [0.01, -2.63, -2.71], "Si47": [-2.65, 0.03, -2.7], "Si79": [-2.63, 0.1, 2.74], "Si43": [2.68, 0.0, -2.72], "Si46": [0.01, 2.7, -2.71], "Si80": [0.06, -2.62, 2.84], "Si52": [-3.95, -1.29, -1.27]}, "PBEsol's initial-state changes of the near atoms' lines, with no hole, eV": {"Si72 2p": 0.65, "Si71 2p": 0.48, "Si56 2p": 0.38, "Si55 2p": 0.36, "Si63 2p": 0.3, "Si57 2p": 0.31, "Si59 2p": 0.27, "Si61 2p": 0.27, "Si75 2p": -0.02, "Si78 2p": 0.01, "Si48 2p": -0.02, "Si47 2p": -0.03, "Si79 2p": -0.02, "Si43 2p": -0.07, "Si46 2p": -0.07, "Si80 2p": -0.05, "Si52 2p": -0.02}}, {"charge": "−1", "net_spin_moment_mu_B": 1, "hirshfeld_spins_in_dft's_HSE06": {"Si55": 0.18, "Si56": 0.14, "Si75": 0.1}, "Fermi levels at which our DFT code's HSE06 has it lowest of the charges that stayed at the defect, in eV over the valence edge of Si where that layer comes nearest, in a gap of 0.95 eV": [0.58, 0.81], "place": "7.7 Å into the Si from interface 1", "new_bonds_angstrom": {"Si71–Si72": 2.58}, "broken_bonds_angstrom": {"Si57–Si72": 2.68}, "atoms_with_a_hole": [{"atom": "Si71", "which": "2.1 Å from the defect's centre", "place": "6.3 Å into the Si from interface 1", "bonds_angstrom": {"Si79": 2.336, "Si80": 2.351, "Si63": 2.399, "Si72": 2.584}, "iao_charge": -0.11, "Si 2p shift, eV": {"HSE06": -0.67, "r²SCAN": -0.68, "PBEsol": -0.59}, "parts_of_PBEsol's_shift_eV": {"initial_state": -0.43, "final_state": -0.16}, "change_eV": {"HSE06": -0.69, "r²SCAN": -0.7, "PBEsol": -0.61}, "parts_of_PBEsol's_change_eV": {"initial_state": -0.45, "final_state": -0.16}, "size_check_eV": 0.17}, {"atom": "Si57", "which": "3.5 Å from the defect's centre", "place": "7.6 Å into the Si from interface 1", "bonds_angstrom": {"Si51": 2.337, "Si54": 2.342, "Si65": 2.405}, "bond_angles_degrees": [101, 101, 106], "iao_charge": -0.13, "Si 2p shift, eV": {"HSE06": -0.73, "r²SCAN": -0.73, "PBEsol": -0.64}, "parts_of_PBEsol's_shift_eV": {"initial_state": -0.44, "final_state": -0.2}, "change_eV": {"HSE06": -0.74, "r²SCAN": -0.75, "PBEsol": -0.65}, "parts_of_PBEsol's_change_eV": {"initial_state": -0.45, "final_state": -0.2}, "size_check_eV": 0.21}], "near_atoms_angstrom": {"Si72": [0.67, 0.65, 0.8], "Si56": [1.41, -1.1, -1.1], "Si71": [-1.1, -1.12, 1.44], "Si55": [-1.13, 1.42, -1.11], "Si78": [-0.13, 2.38, 2.5], "Si75": [2.39, -0.12, 2.54], "Si57": [2.49, 2.48, 0.09], "Si48": [0.09, -2.5, -2.53], "Si63": [-2.53, -2.54, 0.13], "Si47": [-2.54, 0.11, -2.55], "Si59": [2.71, -2.68, 0.06], "Si46": [0.03, 2.75, -2.65], "Si43": [2.74, 0.02, -2.66], "Si79": [-2.69, 0.01, 2.73], "Si61": [-2.69, 2.74, 0.06], "Si80": [-0.02, -2.68, 2.82], "Si53": [-1.28, -3.93, -1.26]}, "PBEsol's initial-state changes of the near atoms' lines, with no hole, eV": {"Si72 2p": 0.73, "Si56 2p": -0.06, "Si71 2p": -0.45, "Si55 2p": -0.13, "Si78 2p": -0.08, "Si75 2p": -0.12, "Si57 2p": -0.45, "Si48 2p": -0.09, "Si63 2p": -0.18, "Si47 2p": -0.14, "Si59 2p": -0.28, "Si46 2p": -0.36, "Si43 2p": -0.35, "Si79 2p": -0.41, "Si61 2p": -0.29, "Si80 2p": -0.43, "Si53 2p": -0.28}}, {"charge": "−2", "net_spin_moment_mu_B": 0, "Fermi levels at which our DFT code's HSE06 has it lowest of the charges that stayed at the defect, in eV over the valence edge of Si where that layer comes nearest, in a gap of 0.95 eV": [0.82, 0.95], "place": "7.7 Å into the Si from interface 1", "new_bonds_angstrom": {"Si55–Si72": 2.6, "Si56–Si72": 2.58, "Si71–Si72": 2.56}, "broken_bonds_angstrom": {"Si57–Si72": 2.71}, "atoms_with_a_hole": [{"atom": "Si71", "which": "2.1 Å from the defect's centre", "place": "6.3 Å into the Si from interface 1", "bonds_angstrom": {"Si79": 2.338, "Si80": 2.353, "Si63": 2.393, "Si72": 2.556}, "iao_charge": -0.1, "Si 2p shift, eV": {"HSE06": -0.96, "r²SCAN": -0.95, "PBEsol": -0.82}, "parts_of_PBEsol's_shift_eV": {"initial_state": -0.7, "final_state": -0.12}, "change_eV": {"HSE06": -0.99, "r²SCAN": -0.97, "PBEsol": -0.84}, "parts_of_PBEsol's_change_eV": {"initial_state": -0.71, "final_state": -0.13}, "size_check_eV": 0.07}, {"atom": "Si57", "which": "3.5 Å from the defect's centre", "place": "7.6 Å into the Si from interface 1", "bonds_angstrom": {"Si51": 2.339, "Si54": 2.343, "Si65": 2.404}, "bond_angles_degrees": [100, 101, 106], "iao_charge": -0.15, "Si 2p shift, eV": {"HSE06": -1.06, "r²SCAN": -1.04, "PBEsol": -0.89}, "parts_of_PBEsol's_shift_eV": {"initial_state": -0.72, "final_state": -0.17}, "change_eV": {"HSE06": -1.07, "r²SCAN": -1.05, "PBEsol": -0.9}, "parts_of_PBEsol's_change_eV": {"initial_state": -0.73, "final_state": -0.17}, "size_check_eV": 0.05}], "near_atoms_angstrom": {"Si72": [0.61, 0.62, 0.72], "Si56": [1.41, -1.08, -1.04], "Si55": [-1.11, 1.42, -1.05], "Si71": [-1.11, -1.13, 1.42], "Si78": [-0.13, 2.36, 2.46], "Si75": [2.36, -0.11, 2.49], "Si57": [2.48, 2.48, 0.09], "Si48": [0.11, -2.49, -2.51], "Si47": [-2.52, 0.13, -2.52], "Si63": [-2.54, -2.55, 0.13], "Si43": [2.73, 0.0, -2.64], "Si46": [0.01, 2.74, -2.63], "Si79": [-2.68, 0.02, 2.72], "Si59": [2.72, -2.68, 0.05], "Si61": [-2.69, 2.75, 0.04], "Si80": [-0.01, -2.68, 2.81], "Si53": [-1.27, -3.93, -1.26]}, "PBEsol's initial-state changes of the near atoms' lines, with no hole, eV": {"Si72 2p": 0.37, "Si56 2p": -0.54, "Si55 2p": -0.64, "Si71 2p": -0.71, "Si78 2p": -0.52, "Si75 2p": -0.6, "Si57 2p": -0.73, "Si48 2p": -0.32, "Si47 2p": -0.37, "Si63 2p": -0.41, "Si43 2p": -0.6, "Si46 2p": -0.61, "Si79 2p": -0.65, "Si59 2p": -0.62, "Si61 2p": -0.63, "Si80 2p": -0.68, "Si53 2p": -0.48}}], "agreement_of_the_functionals_on_the_changes": {"margin": 0.1, "all methods": {"on_each_atom's_sign": {"agree": 5, "disagree": 0, "too_close_to_tell": 1}, "on_each_pair's_order": {"agree": 12, "disagree": 0, "too_close_to_tell": 3}}, "r²SCAN against HSE06": {"on_each_atom's_sign": {"agree": 5, "disagree": 0, "too_close_to_tell": 1}, "on_each_pair's_order": {"agree": 12, "disagree": 0, "too_close_to_tell": 3}, "mean_difference": -0.02, "mean_absolute_difference_as_percent_of_the_mean_size": 5.2, "mean_absolute_difference_in_changes_between_atoms_as_percent_of_their_mean_size": 7.7}, "PBEsol against HSE06": {"on_each_atom's_sign": {"agree": 5, "disagree": 0, "too_close_to_tell": 1}, "on_each_pair's_order": {"agree": 12, "disagree": 0, "too_close_to_tell": 3}, "mean_difference": 0.0533, "mean_absolute_difference_as_percent_of_the_mean_size": 17.1, "mean_absolute_difference_in_changes_between_atoms_as_percent_of_their_mean_size": 20.4}}, "median minutes for one hole on 32 CPUs, with each functional starting from the last one's orbitals": {"PBEsol": 2.5, "r²SCAN": 3.2, "HSE06": 11.4}, "run_times": ["single points of the ground state in VASP, in PBEsol, then r²SCAN, then HSE06, 4 runs (207 to 208 atoms): 1,080 to 2,505 s each on 32 vCPUs (AMD EPYC, Intel Xeon).", "single points with a core hole in VASP, in PBEsol, then r²SCAN, then HSE06, 12 runs (207 to 208 atoms): 698 to 2,618 s each on 32 vCPUs (AMD EPYC, Intel Xeon)."]}